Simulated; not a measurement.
{"formula": "Ti4VPd", "space_group": "C2/m", "property": "magnetocrystalline anisotropy and orbital moments", "method": {"name": "r²SCAN with spin–orbit coupling, in the projected form, by second variation, summed by tetrahedra", "program": "dft", "known_error": "On 20 ferromagnetic metals in our tests, given their measured structures and orders, it had the measured easy direction for 16 and the anisotropy constant within a factor of two for 10, but another order can reverse its sign. r²SCAN has no unique form for spins that can tilt. On 60 random magnets with small cells, in the DFT code but with smearing, older PAW data and coarser k-meshes, the spin–orbit part in its multicollinear form, which we trust less, differed from the projected form's by a median of 21%, and had the other sign for 6. In the projected form, second variation came within 10% of self-consistent runs for 56 of the 58 of those that had both."}, "notes": ["These values belong to the calculated collinear order, which may well not be the real one, and another order would have others.", "The anisotropy is for 0 K, and includes the dipolar energy. We haven't tested the orbital moments against measurements.", "An element's sites are numbered as they come in the structure.", "The remaining notes are on the crystal's structure and ground state.", "r²SCAN can give a metal moments that are too large, or that the real one lacks, and can choose the wrong order."], "values": {"anisotropy_constant_MJ_per_m3": 0.046, "anisotropy_energy_meV_per_magnetic_atom": 0.028, "easy_axis": "[0.02 0.02 1]", "hard_axis": "[0 1 −0.01]", "direction_is_clear_of_the_k_point_error": true, "orbital_moments_μB": {"spins along [0.02 0.02 1]": {"Ti1": -0.002, "V": -0.022}, "spins along [1 −0.02 0.46]": {"Ti1": -0.003, "V": -0.02}}}, "structure": {"cell": {"a": 10.392, "b": 3.142, "c": 6.213, "beta": 107.44}, "sites": [["Ti", "4i", 0.335, 0, 0.1657], ["Ti", "4i", 0.3367, 0, 0.6699], ["V", "2a", 0, 0, 0], ["Pd", "2c", 0, 0, 0.5]], "relaxed_in": "r²SCAN", "starting_structure": "a calculated one from the Alexandria database"}, "ground_state": {"method": "r²SCAN", "program": "dft", "energy_above_hull_meV_per_atom": 0, "magnetic_order": "antiferromagnetic"}, "notes_on_the_results": {"notes": ["In the calculated order, spins are opposed in all of the V–V pairs at 3.14 Å. The real crystal's pattern can be another.", "Spin–orbit coupling is added to the collinear state by second variation. In r²SCAN the spin moments within atomic spheres are Ti1 ±0.21, Ti2 ±0.04, V ±2.17 μB.", "The easiest direction is [0.02 0.02 1]. Spins along [1 −0.02 0.46] cost 0.0275 meV per magnetic atom more, and along [0 1 −0.01], the hardest, 0.0410. The barrier between the first two is K = 0.046 MJ/m³, to within about 0.002 from the k-points and how they are summed. The order has less symmetry than the crystal, and this is for the domain whose spins are reversed by the shortest step along [110] and kept by that along [1 −1 0].", "In meV per magnetic atom, the energy along [1 −0.02 0.46] less that along [0.02 0.02 1] is made of +0.0228 from spin–orbit coupling in second variation with smearing, −0.0002 from removing the smearing and +0.0049 from the dipolar fields between the atoms (without a sample's shape). Half the change in each element's spin–orbit energy is Ti +0.0015, V +0.0065, Pd +0.0146. That splits what two elements cause together equally between them, and would add up to the first part if second order were exact.", "Orbital moments are means over a site's atoms, projected on orthogonalised (Löwdin) atomic orbitals, in second variation, and positive where parallel to the atom's spin.", "The dipolar part is summed over the spin density of the run without spin–orbit coupling. It leaves out each atom's field on itself, taking an atom to be all the points that lie nearest to it. With touching spheres as the atoms, it would be +0.0056 meV per magnetic atom, in place of +0.0049.", "In its projected form, r²SCAN sees the spin density only along the direction that is being tested, so a tilt of the spins away from that direction has no exchange field.", "The finest k-mesh has 1,728 points. The directions' energies are summed on it by tetrahedra, which have no smearing but converge more slowly with the k-mesh. The density, the spin and orbital moments and the elements' shares have a Gaussian smearing of 0.1 eV. The PAW data and the cutoff, of 429 eV, are the defaults of the DFT code."]}, "run_times": {"this_property": ["r²SCAN single point (12 atoms, 216 k-points, spin-polarised): 48 s on 8 vCPUs (Intel Xeon).", "NumPy and SciPy, dipolar sum over the spin density: 4 s on 8 vCPUs (Intel Xeon).", "r²SCAN single point with force-theorem magnetic anisotropy, continued from the converged state (12 atoms, 216 k-points, 1,728-point k-mesh for the non-self-consistent bands, spin-polarised): 9.8 min on 8 vCPUs (Intel Xeon).", "Together these used 85 vCPU-minutes."]}}